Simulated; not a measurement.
{"step": "Ni(cyclo[C(CHCH3)CHCHCHCH])* → Ni* + cyclo[C(CHCH3)CHCHCHCH]*", "face": "Ni(111)", "about": "Part of a network of reactions for the thermal atomic layer deposition of Ni on itself. The slab was cut from the crystal at rev-vdW-DF2's lattice (a = 3.497 Å), and is 6.1 Å thick, with its lowest 50% of atoms held. It's a magnet in rev-vdW-DF2, with up to 0.7 μB on an atom, and the learned potentials that proposed its structures take no spin. In rev-vdW-DF2's tests of this slab with Cl, CO and an adatom, a finer k-mesh than the energies' moved an energy of adsorption by up to 0.01 eV (0.8%), a wider cell (where the site was the same) by 0.007 eV (0.4%), and more held layers by 0.01 eV (0.6%), where the percentages are of those energies' mean size. r²SCAN+rVV10 makes the clean slab a stronger magnet than rev-vdW-DF2 does (0.81 μB an atom against 0.65), and can stand apart on it: counted from CH₄ and H₂, it puts a C atom 0.48 eV higher, against at most 0.13 on the pure metals without spin.", "method": "Plane-wave PAW DFT in our DFT code. rev-vdW-DF2 made the structures and vibrations, from starts that learned potentials proposed, and r²SCAN+rVV10, optB88-vdW and RPBE are single points on those structures. optB88-vdW is close kin to rev-vdW-DF2, so their agreement shows little, and RPBE has no dispersion, so it binds large fragments too weakly. A star marks what is adsorbed. Each fragment is alone in its cell on a clean face, where a film that grows is crowded and rough. Energies are electronic, with no zero-point energy unless they say so. The slab is Ni64, with its lowest 32 atoms held, in a cell of 0.85 nm² by 22.5 Å, with a dipole correction. Its k-mesh is 2×2 shifted for structures and 3×3 shifted for energies, which are extrapolated from a Gaussian smearing of 0.2 eV. Each energy had a search for lower electronic states. rev-vdW-DF2's also tested for a magnet, and the other methods have spin only where it found one. Wavenumbers are with the slab held still, so by the reduced mass the stretch of a bond to one of its atoms is too low, by up to about half where that atom is much the lighter. Reactants and products are each at their lowest found, and apart, from runs that aren't among those timed here. Atoms count as bonded within 1.22 times the sum of their covalent radii plus 0.1 Å, and hollows of different stacking aren't told apart.", "search": "The learned potential PET-MAD began 32 scans, and refined the lowest, which it also tried at 24 other places. Another learned potential climbed from 32 copies of the lowest tops. DFT tried 2 of the lowest paths, and a lower one may exist. Moves between sites and conformers are taken to be faster than the step. One calculator jumped between all these structures, which is the likely cause of any warning on its trajectory's energy.", "known_errors": ["Against 15 barriers of small molecules on Ru, Rh, Ir and NiAl, derived from measurements (three are those of functionals that match molecular beams, one of them RPBE), the mean absolute error was 0.41 eV (46% of the mean size) in rev-vdW-DF2, 0.50 (55%) in r²SCAN+rVV10, 0.35 (39%) in optB88-vdW and 0.16 (18%) in RPBE. On average rev-vdW-DF2 put the 7 from the gas 0.56 eV (77%) too low, the 5 splittings on the surface 0.29 eV (31%) too low and the 3 recombinations 0.28 eV (22%) too high. In rev-vdW-DF2, 29 differences between them of over 0.2 eV (0.87 on average) were 58% off, and 86% had the right sign. So rev-vdW-DF2 missed our pass mark (0.2 eV and 25%, with differences under 50% off and 85% right in sign). RPBE met it. Trends between faces are barely tested. No measured case had a halogen, a precursor or a large ligand, or was on Mo or a silicide.", "In all 26 whole reactions that were checked against tabulated enthalpies (of metal halides, carbonyls and RuO₄), all four methods put the way from the gaseous precursor to the film too far uphill, by a mean 1.6 to 1.9 eV a molecule (47% to 57% of the mean size). Their spread doesn't show this error, and how it's shared among the steps is unknown.", "A random 162 steps were searched again on PET-MAD alone, about three times as hard and from another seed. In rev-vdW-DF2 its top was over 0.1 eV lower (about 14% of a typical barrier) in 24, and that much higher in 11. Only 10 of the lower ones were converged saddles that lead to the products, and those were at most 0.5 eV lower.", "As a test of the program alone, VASP made r²SCAN+rVV10 single points on the same structures for 1099 steps of smaller fragments without spin. Its barriers differed from our DFT code's by a mean 0.004 eV (0.6% of their mean size), and by at most 0.03."], "outcome": "The top is a saddle that was converged on DFT's forces, with a negative curvature along its mode. DFT relaxations from its two sides gave the structures before and after it. Those could stop at 0.05 eV/Å, so either may be a shelf and no true minimum.", "top_above_the_reactants_eV": {"rev-vdW-DF2": 0.34, "r²SCAN+rVV10": 0.29, "optB88-vdW": 0.32, "RPBE": 0.39, "range": "0.10 eV, 30% of their mean size (0.05 eV without RPBE)"}, "reaction_energy_eV": {"rev-vdW-DF2": 0.03, "r²SCAN+rVV10": 0.03, "optB88-vdW": -0.01, "RPBE": -0.04, "range": "0.07 eV, of values near zero (0.04 eV without RPBE)", "signs": "too near zero to tell"}, "rates": {"about": "By transition-state theory, at kT/h over the highest in free energy of the top and the two sides, with no tunnelling, diffusion or count of equivalent paths. Where two fragments meet, a constant is per site, and is to be multiplied by both coverages. The adsorbate's atoms vibrate harmonically on a rigid slab, with imaginary modes and those under 50 cm⁻¹ raised to that, which understates the entropy of what is loosely bound.", "°C": [200, 300, 400], "forward": {"rev-vdW-DF2_zero_point_change_to_the_top_eV": 0.0, "rev-vdW-DF2_prefactor_over_the_top_at_300_°C_per_s": "2.4e+12", "log10_rate_constant_per_s": {"rev-vdW-DF2": [8.7, 9.3, 9.8], "r²SCAN+rVV10": [9.2, 9.8, 10.2], "optB88-vdW": [9.0, 9.6, 10.0], "RPBE": [8.2, 8.9, 9.4], "range": [1.0, 0.9, 0.8], "range_without_RPBE": [0.5, 0.5, 0.4]}}, "backward": {"rev-vdW-DF2_zero_point_change_to_the_top_eV": -0.03, "rev-vdW-DF2_prefactor_over_the_top_at_300_°C_per_s": "2.1e+12", "log10_rate_constant_per_s": {"rev-vdW-DF2": [9.3, 9.9, 10.2], "r²SCAN+rVV10": [9.9, 10.3, 10.6], "optB88-vdW": [9.2, 9.7, 10.1], "RPBE": [8.1, 8.9, 9.4], "range": [1.8, 1.4, 1.2], "range_without_RPBE": [0.7, 0.6, 0.5]}}}, "in_rev-vdW-DF2": {"apart": {"Ni(cyclo[C(CHCH3)CHCHCHCH])*": "Ni to 4 Ni; C to 1 Ni (×5)", "Ni*": "Ni to 3 Ni", "cyclo[C(CHCH3)CHCHCHCH]*": "C to 1 Ni (×5)"}, "along_the_path": {"before": {"eV_against_the_top_on_the_structures_mesh": -0.14, "parting_Ni1–C15_Å": 1.97, "bonded": "Ni to 3 Ni; C to 1 Ni (×6)"}, "top": {"eV_against_the_top_on_the_structures_mesh": 0.0, "parting_Ni1–C15_Å": 2.59, "bonded": "Ni to 3 Ni; C to 1 Ni (×6)"}, "after": {"eV_against_the_top_on_the_structures_mesh": -0.11, "parting_Ni1–C15_Å": 3.39, "bonded": "Ni to 3 Ni; C to 1 Ni (×6)"}}, "at_the_top": {"bonds_to_the_slab_Å": {"Ni1–Ni(s)": [2.24, 2.26, 2.41], "C6–Ni(s)": [2.01], "C8–Ni(s)": [2.35], "C9–Ni(s)": [1.99], "C11–Ni(s)": [2.07], "C13–Ni(s)": [2.14], "C15–Ni(s)": [1.97]}, "own_bonds_Å": {"C2–C6": 1.51, "C6–C8": 1.44, "C8–C9": 1.46, "C9–C11": 1.47, "C11–C13": 1.44, "C8–C15": 1.47, "C13–C15": 1.47}, "bader_charge_e": -0.35, "bader_charges_e": {"Ni1": 0.08, "C2": 0.02, "C6": -0.09, "C8": -0.08, "C9": -0.12, "C11": -0.11, "C13": -0.12, "C15": -0.13}, "work_function_eV": {"clean": 5.33, "with_it": 3.95}, "d_band_centre_of_the_bonded_atoms_when_clean_eV": -1.46, "moment_of_the_cell_μB": {"clean": 41.45, "with_it": 40.33}, "largest_move_of_a_slab_atom_Å": 0.22, "wavenumbers_cm-1": "62i 67 80 91 137 187 203 221 248 273 298 359 422 436 564 590 610 733 740 760 804 824 849 877 944 961 969 1005 1018 1038 1126 1191 1221 1284 1299 1329 1351 1393 1415 1432 2711 2883 2938 2970 2987 3065 3075 3086", "structure_Å": "Ni1 0.00 0.00 1.72; C2 3.72 3.33 2.90; H3 4.66 2.78 2.77; H4 3.87 4.35 2.50; H5 3.52 3.42 3.98; C6 2.58 2.61 2.22; H7 2.49 1.55 2.51; C8 1.31 3.26 2.06; C9 1.04 4.70 2.05; H10 1.73 5.42 2.49; C11 -0.41 4.89 2.08; H12 -0.88 5.79 2.49; C13 -1.05 3.60 2.06; H14 -2.05 3.40 2.44; C15 0.01 2.57 2.06; H16 -0.12 1.69 2.74; Ni(s) 1.35 0.33 -0.07; Ni(s) 0.05 -1.76 0.08; Ni(s) -1.29 0.34 -0.08; Ni(s) 2.55 2.52 0.21; Ni(s) 1.31 4.68 0.08; Ni(s) -1.18 4.62 0.18; Ni(s) 0.02 2.38 0.10"}}, "doubts": ["Some of these results are doubtful; see the notes after them."], "notes_on_the_results": {"doubts": ["Ni(cyclo[C(CHCH3)CHCHCHCH])* has a ring that lies on the slab, and holds its Ni by only one carbon, so it's well on the way to splitting."]}, "run_times": ["a search for a fragment's poses with the learned potential PET-MAD (80 atoms): 1,237 s on 16 vCPUs (Intel Xeon).", "a search for a step's saddles with the learned potential PET-MAD (80 atoms): 1,346 s on 16 vCPUs (Intel Xeon).", "rev-vdW-DF2 search for a saddle and its ends in our DFT code, with the learned potential PET-MAD choosing the steps (80 atoms): 1,314 s on 16 vCPUs (Intel Xeon).", "rev-vdW-DF2 relaxation of a slab in our DFT code (64 atoms): 78 s on 16 vCPUs (AMD EPYC).", "rev-vdW-DF2 single point on a slab in our DFT code, with a search for lower electronic states, 3 runs (64 to 80 atoms): 145 to 336 s each on 16 vCPUs (AMD EPYC, Intel Xeon).", "r²SCAN+rVV10 single point on a slab in our DFT code, with a search for lower electronic states, 2 runs (64 to 80 atoms): 550 to 802 s each on 16 vCPUs (Intel Xeon).", "optB88-vdW single point on a slab in our DFT code, with a search for lower electronic states, 2 runs (64 to 80 atoms): 158 to 231 s each on 16 vCPUs (AMD EPYC).", "RPBE single point on a slab in our DFT code, with a search for lower electronic states, 2 runs (64 to 80 atoms): 187 to 316 s each on 16 vCPUs (Intel Xeon).", "searches for saddles and their ends with a learned potential, and not DFT (80 atoms): 19 s on one shared H100.", "rev-vdW-DF2 force constants of an adsorbate by finite differences in our DFT code, 3 runs (80 atoms): 707 to 1,433 s each on 16 vCPUs (AMD EPYC, Intel Xeon)."]}